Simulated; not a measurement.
{"formula": "NdAlO3", "space_group": "R-3c", "property": "lattice thermal conductivity", "of": {"temperature_K": 600}, "method": {"name": "the phonons' Boltzmann equation with three-phonon, four-phonon and isotope scattering, and wave-like tunnelling between branches, on forces from r²SCAN", "program": "Our DFT code, phono3py 4.13 and FourPhonon 1.3, with our own scripts for the force constants", "known_error": "In our test of r²SCAN near 300 K on 7 crystals with such strongly damped phonons, it was typically a factor of 1.4 from the measured value, and mostly too low."}, "notes": ["The crystal is taken as perfectly ordered, and any mixing of its elements on one kind of site, as in a solid solution, would usually lower the conductivity, and greatly if their masses differ widely.", "The conductivity is a mean over directions, for the perfect lattice as it is at 0 K, whether or not that survives to this temperature.", "The force constants were fitted to the forces in 96 randomly displaced supercells, with Born charges found by perturbation theory in our DFT code with r²SCAN.", "The strongest bonds set the cubic forces' share, which says little of a loosely held atom.", "The carriers' medians are weighted by the heat that each mode carries, and that of the free path needn't be the product of the other two. These medians follow whichever modes still carry the heat, so more scattering can raise them.", "Branches are counted from the lowest at each wavevector.", "The phonons' mesh has 1,215 wavevectors, and a listed mode's share of the heat is that of all its equivalent wavevectors together. The modes nearest Γ also stand for the longer waves that the mesh misses, so their shares, and those of the lowest frequencies, depend on the mesh. The four-phonon rates are sampled at random, so the lifetime and share of a mode that is scattered mostly that way can be far off.", "Tunnelling between branches is in the conductivity, and is left out of the shares of the heat and of the medians.", "The grains' walls are taken to scatter every phonon. The values by axis within one grain have the bulk crystal's tunnelling.", "The 4f levels of Nd, which scatter phonons and hold heat in a real crystal, are left out.", "Wavevectors q are in the reciprocal axes of the conventional cell.", "Our tests of these vibrations against measurement had no crystal with a partly filled 4f shell in the core.", "The remaining notes are on the crystal's structure and ground state.", "Nd is calculated as trivalent, with its 4f electrons held in the core, so their moment and levels are left out. Its PAW file is pslibrary's, regenerated with an added f projector that was set by agreement with VASP.", "The gap in r²SCAN is usually too narrow, but the 4f levels that are left out, above all Pr's and Tb's, can really lie inside a wide gap, and make the real one narrower still."], "caution": "Some of these results are doubtful; see the notes after them.", "structure": {"cell": {"a": 5.335, "c": 12.914}, "sites": [["Nd", "6a", 0, 0, 0.25], ["Al", "6b", 0, 0, 0], ["O", "18e", 0.4514, 0, 0.25]], "relaxed_in": "r²SCAN", "starting_structure": "a calculated one from the Materials Project"}, "values": {"conductivity_W_per_m_K": 4.4, "conductivity_by_axis_W_per_m_K": {"a": 3.9, "b": 3.9, "c": 5.5}, "isotopically_pure_conductivity_W_per_m_K": 4.4, "conductivity_in_100_nm_grains_W_per_m_K": 4.0, "conductivity_by_axis_within_one_100_nm_grain_W_per_m_K": {"a": 3.6, "b": 3.6, "c": 4.9}, "frequency_below_which_heat_is_carried_in_100_nm_grains_cm-1": {"50%": 263, "90%": 562}, "percent_of_heat_by_the_lowest_three_branches_in_100_nm_grains": 37, "lattice_thermal_diffusivity_mm2_per_s": 1.2, "isochoric_heat_capacity_MJ_per_m3_K": 3.58, "heat_carriers": {"median_free_path_nm": 1.6, "median_speed_km_per_s": 3.4, "median_lifetime_ps": 0.48, "percent_of_heat_capacity_that_carries_half_the_heat": 6.3}, "frequency_below_which_heat_is_carried_cm-1": {"50%": 209, "90%": 546}, "percent_of_heat_by_frequency_cm-1": {"0 to 100": 42, "100 to 200": 7, "200 to 300": 10, "300 to 400": 14, "400 to 500": 14, "500 to 600": 9, "over 600": 5}, "percent_of_heat_by_branch": {"1": 14, "2": 19, "3": 11, "4": 1, "5": 1, "6": 1, "7 to 30": 52}, "modes_that_carry_the_most_heat": [{"branch": 1, "at": "q = (1/9, 0, 0)", "equivalent_wavevectors": 6, "frequency_cm-1": 33, "speed_km_per_s": 4.2, "lifetime_ps": 13, "percent_of_heat": 2.6}, {"branch": 3, "at": "q = (0, 0, 1/5)", "equivalent_wavevectors": 2, "frequency_cm-1": 40, "speed_km_per_s": 7.6, "lifetime_ps": 19, "percent_of_heat": 2.6}, {"branch": 2, "at": "q = (1/9, 0, 0)", "equivalent_wavevectors": 6, "frequency_cm-1": 33, "speed_km_per_s": 4.1, "lifetime_ps": 14, "percent_of_heat": 2.5}, {"branch": 2, "at": "q = (1/9, 0, 1/5)", "equivalent_wavevectors": 6, "frequency_cm-1": 40, "speed_km_per_s": 4.0, "lifetime_ps": 15, "percent_of_heat": 2.2}, {"branch": 2, "at": "q = (0, 1/9, 1/5)", "equivalent_wavevectors": 6, "frequency_cm-1": 43, "speed_km_per_s": 4.3, "lifetime_ps": 12, "percent_of_heat": 2.0}, {"branch": 3, "at": "q = (1/9, 0, 1/5)", "equivalent_wavevectors": 6, "frequency_cm-1": 70, "speed_km_per_s": 6.7, "lifetime_ps": 4.0, "percent_of_heat": 1.6}, {"branch": 3, "at": "q = (1/9, 0, 0)", "equivalent_wavevectors": 6, "frequency_cm-1": 56, "speed_km_per_s": 6.2, "lifetime_ps": 2.8, "percent_of_heat": 1.2}, {"branch": 1, "at": "q = (1/9, 1/9, 1/5)", "equivalent_wavevectors": 12, "frequency_cm-1": 56, "speed_km_per_s": 3.7, "lifetime_ps": 6.1, "percent_of_heat": 1.2}], "heat_capacity_weighted_anharmonic_linewidth_percent_of_frequency": 5.1, "cubic_forces_at_classical_thermal_displacements_percent_of_harmonic": 16, "four_phonon_percent_of_heat_carrying_phonons_scattering": 16, "tunnelling_percent_of_conductivity": 20}, "measured": ["The measured thermal conductivity of the lattice is 7.5 W/(m K), at room temperature, on a twinned crystal (Morelli, Journal of Materials Research, 1992).", "Defects scatter too, so a real sample's value tends to lie below a perfect crystal's."], "ground_state": {"method": "r²SCAN", "program": "our DFT code", "energy_above_hull_meV_per_atom": 0, "magnetic_order_without_4f_moments": "none"}, "notes_on_the_results": {"notes": ["The conductivity would be 17% higher without four-phonon scattering, and 2% lower in the relaxation-time approximation.", "Our own correction for the longest sound waves, which phono3py's mesh samples poorly, gives 6% of the conductivity.", "Tunnelling isn't calculated again for the mean values without four-phonon scattering, with one isotope of each element and in grains, but is held at 0.86 W/(m K).", "By the fitted force constants, the lowest optical mode at Γ is 56 cm⁻¹, with 84% of its kinetic energy on O and 16% on Nd; and the lowest mode of the waves that double the cell, at q = (0, 1/2, 1), is 78 cm⁻¹, with 83% of its kinetic energy on Nd and 17% on O.", "At 600 K its phonons are strongly damped. Heat then also shifts their frequencies, which is left out, and can change the value by a third or more.", "A separate calculation of its harmonic spectrum, by frozen waves, found no imaginary mode at its own wavevectors."]}, "run_times": {"this_property": ["Drawing of randomly displaced supercells: 2 s on 4 vCPUs (Intel Xeon).", "Our DFT code, r²SCAN single point, 98 runs: from 9 s (30 atoms, 9 k-points) to 27 s (50 atoms, 9 k-points) on 4 vCPUs (AMD EPYC), summing to 31 min.", "Our DFT code, r²SCAN single point, 2 runs (50 atoms, 16 k-points): 11 to 14 s each on 16 vCPUs (AMD EPYC).", "Our DFT code, r²SCAN DFPT permittivity and Born charges with their ground state (10 atoms, 108 k-points, 144-point k-mesh for the field's response in a reduced basis, 768-point k-mesh for the sum of the electric susceptibility): 2.4 min on 4 vCPUs (AMD EPYC).", "phono3py and FourPhonon, phonon Boltzmann transport with three-phonon scattering and randomly sampled four-phonon processes, after a fit of force constants to given forces (10 atoms, 1,215 three-phonon q-points): 2.9 min on 16 vCPUs (AMD EPYC).", "Together these used 3.1 vCPU-hours."]}}